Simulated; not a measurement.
{"fragment": "CF2", "formula": "CF2", "face": "Cu(111)", "about": "Part of a network of reactions for the thermal atomic layer deposition of Cu on itself. The slab was cut from the crystal at rev-vdW-DF2's lattice (a = 3.608 Å), and is 6.2 Å thick, with its lowest 50% of atoms held. In rev-vdW-DF2's tests of this slab with Cl, CO and an adatom, a finer k-mesh than the energies' moved an energy of adsorption by up to 0.02 eV (1.4%), a wider cell (where the site was the same) by 0.03 eV (2.2%), and more held layers by 0.04 eV (3.0%), where the percentages are of those energies' mean size.", "method": "Plane-wave PAW DFT. rev-vdW-DF2 made the structures and vibrations, from starts that learned potentials proposed, and r²SCAN+rVV10, optB88-vdW and RPBE are single points on those structures. optB88-vdW is close kin to rev-vdW-DF2, so their agreement shows little, and RPBE has no dispersion, so it binds large fragments too weakly. A star marks what is adsorbed. Each fragment is alone in its cell on a clean face, where a film that grows is crowded and rough. Energies are electronic, with no zero-point energy unless they say so. The slab is Cu64, with its lowest 32 atoms held, in a cell of 0.90 nm² by 22.5 Å, with a dipole correction. Its k-mesh is 2×2 shifted for structures and 4×4 shifted for energies, which are extrapolated from a Gaussian smearing of 0.2 eV. Each energy had a search for lower electronic states. rev-vdW-DF2's also tested for a magnet, and the other methods have spin only where it found one. Free molecules and solids were relaxed in rev-vdW-DF2 too, in cells and meshes of their own, and each method has one cutoff for them and the slab. Atoms count as bonded within 1.22 times the sum of their covalent radii plus 0.1 Å, and hollows of different stacking aren't told apart. Wavenumbers are with the slab held still, so by the reduced mass the stretch of a bond to one of its atoms is too low, by up to about half where that atom is much the lighter.", "search": "The learned potential PET-MAD relaxed 112 starts, which were made by docking it at random sites. It then tried 64 changes to the lowest. Another learned potential relaxed 144 more starts. DFT relaxed 3 of the proposed structures.", "known_errors": ["Against 9 binding energies of H, O and small molecules on Ru, Rh and Ir, derived from measurements, the mean absolute error was 0.33 eV (29% of the mean size) in rev-vdW-DF2, 0.49 (43%) in r²SCAN+rVV10, 0.33 (29%) in optB88-vdW and 0.29 (25%) in RPBE. In rev-vdW-DF2, all of them were too strong. RPBE's error is mostly that of NH₃ and two alkanes, which it binds too weakly or not at all. In rev-vdW-DF2, 7 differences between them of over 0.2 eV (0.61 on average) were 25% off, and 100% had the right sign. So rev-vdW-DF2 missed our pass mark (0.2 eV and 25%, with differences under 50% off and 85% right in sign). Trends between faces are barely tested. No measured case had a halogen, a precursor or a large ligand, or was on Mo or a compound.", "A random 75 early fragments were searched again, about three times as hard and from another seed. In rev-vdW-DF2 that found a state over 0.1 eV lower (3% of a mean formation energy) in 6 of them, by at most 0.8 eV. The larger ones among them had had about 50 to 65 starts on PET-MAD, where later ones have 112."], "formation_energy_eV": {"reaction": "2 HF(g) + CH4(g) → CF2* + 3 H2(g)", "rev-vdW-DF2": 3.19, "r²SCAN+rVV10": 3.23, "optB88-vdW": 3.12, "RPBE": 3.87, "range": "0.75 eV, 22% of their mean size (0.11 eV without RPBE)", "signs": "agree"}, "in_rev-vdW-DF2": {"bonded": "C to 2 Cu", "bonds_to_the_slab_Å": {"C2–Cu(s)": [2.01, 2.01]}, "own_bonds_Å": {"F1–C2": 1.35, "C2–F3": 1.35}, "bader_charge_e": -0.37, "bader_charges_e": {"F1": -0.63, "C2": 0.89, "F3": -0.63}, "work_function_eV": {"clean": 5.02, "with_it": 5.15}, "d_band_centre_of_the_bonded_atoms_when_clean_eV": -2.44, "largest_move_of_a_slab_atom_Å": 0.13, "wavenumbers_cm-1": "57 107 116 205 219 300 590 981 1015", "poses_and_their_eV_above_it_on_the_structures_mesh": [["C to 2 Cu", 0.0], ["C to 1 Cu", 0.15]], "structure_Å": "F1 0.00 0.00 2.51; C2 -0.02 1.07 1.69; F3 -0.04 2.14 2.52; Cu(s) 1.24 1.10 0.12; Cu(s) -1.28 1.08 0.12"}, "run_times": ["a search for a fragment's poses with the learned potential PET-MAD (67 atoms): 326 s on 16 vCPUs (AMD EPYC).", "relaxations with a learned potential, and not DFT (67 atoms): 8 s on one shared H100.", "rev-vdW-DF2 relaxation of a slab, 4 runs (64 to 67 atoms): 33 to 231 s each on 16 vCPUs (AMD EPYC, Intel Xeon).", "rev-vdW-DF2 single point on a slab, with a search for lower electronic states, 3 runs (64 to 67 atoms): 61 to 435 s each on 16 vCPUs (AMD EPYC, Intel Xeon).", "r²SCAN+rVV10 single point on a slab, with a search for lower electronic states, 2 runs (64 to 67 atoms): 156 to 207 s each on 16 vCPUs (AMD EPYC).", "optB88-vdW single point on a slab, with a search for lower electronic states, 2 runs (64 to 67 atoms): 51 to 56 s each on 16 vCPUs (AMD EPYC).", "RPBE single point on a slab, with a search for lower electronic states, 2 runs (64 to 67 atoms): 42 to 62 s each on 16 vCPUs (AMD EPYC).", "rev-vdW-DF2 force constants of an adsorbate by finite differences in the DFT code (67 atoms): 226 s on 16 vCPUs (AMD EPYC)."]}